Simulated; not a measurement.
{"formula": "Zn3InGaO6", "space_group": "R3m", "property": "phonon spectrum", "method": {"name": "harmonic phonons by finite displacements in r²SCAN", "program": "The DFT code for the forces and phonopy 4.13 for the interpolation, with our own scripts for the force constants and sums", "known_error": "In our tests of r²SCAN on insulators without moments, the highest optical frequency at Γ, without any longitudinal shift, was typically 1.3% from the measured one (91 crystals) and the entropy at 298 K 1.2% (62), with nine in ten within about 6 and 4%, but one soft polar mode was 30% too low."}, "notes": ["The force constants are from frozen waves at 8 distinct wavevectors, on a superlattice that is at least 13 Å across.", "The LO–TO splitting is from Born charges and ε∞ found by perturbation theory with r²SCAN.", "The optical frequencies at Γ are without the shift of the longitudinal modes.", "The sums over the modes are given whether or not the crystal survives to each temperature, and leave out anharmonicity and thermal expansion.", "An instability between the calculated wavevectors could be missed, as could a weak one to a uniform strain.", "The Debye temperature is that of a Debye spectrum with the same mean frequency, and can lie far from the usual one, which rests on the sound waves.", "The dispersion's lines are in the reciprocal axes of the conventional cell, and run from Γ up to the wave that doubles the primitive cell. A point with * is interpolated, which is least sure for the lowest branches, and can make a real mode imaginary. At ζ = 0 the longitudinal modes have their shift for that direction.", "Wavevectors q are in the reciprocal axes of the conventional cell.", "The remaining notes are on the crystal's structure and ground state.", "The gap of an oxide of Zn, Cd, In or tetravalent Sn in r²SCAN is often half the real one."], "values": {"has_imaginary_modes": false, "highest_frequency_cm-1": 673, "optical_frequencies_at_gamma_cm-1": [54, 54, 69, 69, 100, 100, 133, 146, 146, 162, 242, 251, 342, 342, 350, 350, 358, 389, 389, 418, 418, 424, 424, 485, 559, 573, 579, 579, 621, 638], "highest_longitudinal_frequency_at_gamma_cm-1": 639, "frequencies_at_zone_boundary_cm-1": {"q = (0, 0, 3/2)": [30, 30, 36, 36, 74, 75, 75, 84, 100, 100, 146, 146, 202, 220, 262, 342, 342, 350, 350, 389, 389, 418, 418, 424, 424, 446, 553, 567, 579, 579, 602, 630, 639], "q = (0, 1/2, 1)": [95, 101, 113, 126, 130, 136, 141, 159, 170, 183, 235, 246, 262, 273, 302, 323, 336, 395, 407, 426, 428, 435, 442, 459, 483, 488, 516, 533, 550, 560, 576, 593, 660], "q = (1/2, 0, 1/2)": [95, 101, 113, 124, 129, 137, 144, 158, 170, 183, 235, 247, 265, 271, 302, 323, 336, 392, 406, 424, 428, 440, 449, 460, 467, 501, 512, 532, 550, 560, 576, 593, 660]}, "dispersion_cm-1": {"(ζ, 0, 0)": {"ζ = 0": [0, 0, 0, 54, 55, 69, 69, 100, 100, 133, 146, 146, 162, 242, 251, 342, 343, 350, 358, 373, 389, 402, 418, 422, 424, 485, 519, 559, 573, 579, 621, 635, 638], "ζ = 3/4": [74, 77, 90, 99, 108, 118, 122, 149, 166, 168, 189, 204, 223, 233, 256, 301, 325, 387, 388, 408, 410, 430, 437, 442, 457, 492, 523, 541, 553, 578, 586, 607, 673], "ζ = 3/2": [95, 101, 113, 126, 130, 136, 141, 159, 170, 183, 235, 246, 262, 273, 302, 323, 336, 395, 407, 426, 428, 435, 442, 459, 483, 488, 516, 533, 550, 560, 576, 593, 660]}, "(ζ, ζ, 0)": {"ζ = 0": [0, 0, 0, 54, 55, 69, 69, 100, 100, 133, 146, 146, 162, 242, 251, 342, 343, 350, 358, 373, 389, 402, 418, 422, 424, 485, 519, 559, 573, 579, 621, 635, 638], "ζ = 1/3*": [99, 122, 137, 145, 147, 154, 159, 171, 222, 224, 232, 234, 234, 269, 285, 323, 369, 391, 397, 402, 455, 461, 473, 479, 490, 499, 501, 515, 538, 556, 564, 628, 645], "ζ = 1/2": [95, 101, 113, 126, 130, 136, 141, 159, 170, 183, 235, 246, 262, 273, 302, 323, 336, 395, 407, 426, 428, 435, 442, 459, 483, 488, 516, 533, 550, 560, 576, 593, 660]}, "(0, 0, ζ)": {"ζ = 0": [0, 0, 0, 54, 54, 69, 69, 100, 100, 140, 146, 146, 163, 247, 252, 342, 342, 350, 350, 389, 389, 418, 418, 424, 424, 446, 553, 567, 579, 579, 602, 630, 639], "ζ = 3/4*": [17, 17, 40, 47, 47, 73, 73, 100, 100, 115, 146, 146, 184, 234, 259, 342, 342, 350, 350, 389, 389, 418, 418, 424, 424, 446, 553, 567, 579, 579, 602, 630, 639], "ζ = 3/2": [30, 30, 36, 36, 74, 75, 75, 84, 100, 100, 146, 146, 202, 220, 262, 342, 342, 350, 350, 389, 389, 418, 418, 424, 424, 446, 553, 567, 579, 579, 602, 630, 639]}}, "density_of_states": {"bin_width_cm-1": 40, "percent_of_modes": [0, 2, 10, 13, 6, 7, 5, 4, 4, 5, 10, 9, 6, 7, 6, 2, 3]}, "mean_frequency_cm-1": 335, "mean_frequency_by_element_cm-1": {"Zn": 185, "In": 175, "Ga": 248, "O": 452}, "debye_temperature_of_the_mean_frequency_K": 644, "widest_gap_cm-1": 0, "zero_point_energy_meV_per_atom": 62.4, "vibrational_free_energy_meV_per_atom": {"50 K": 62, "100 K": 61, "200 K": 51, "298 K": 34, "600 K": -56, "1000 K": -230}, "vibrational_entropy_J_per_K_mol_atoms": {"50 K": 1.3, "100 K": 5.1, "200 K": 13.3, "298 K": 20.3, "600 K": 35.6, "1000 K": 47.8}, "isochoric_heat_capacity_J_per_K_mol_atoms": {"50 K": 3.1, "100 K": 8.2, "200 K": 15.7, "298 K": 19.6, "600 K": 23.3, "1000 K": 24.3}, "isochoric_specific_heat_at_298_K_J_per_g_K": 0.452, "mean_on_site_force_constant_N_per_m": {"Zn": 170, "In": 268, "Ga": 319, "O": 208}, "rms_displacement_along_one_axis_at_298_K_Å": {"Zn": 0.081, "In": 0.068, "Ga": 0.066, "O": 0.077}, "rms_displacement_along_one_axis_at_0_K_Å": {"Zn": 0.042, "In": 0.033, "Ga": 0.036, "O": 0.053}, "rms_displacement_by_axis_at_298_K_Å": {"Zn": {"c": 0.078, "perpendicular to c": 0.083}, "In": {"c": 0.08, "perpendicular to c": 0.061}, "Ga": {"c": 0.07, "perpendicular to c": 0.064}, "O": {"c": 0.077, "perpendicular to c": 0.077}}}, "structure": {"cell": {"a": 3.288, "c": 41.393}, "sites": [["Zn", "3a", 0, 0, 0], ["Zn", "3a", 0, 0, 0.1243], ["Zn", "3a", 0, 0, 0.5197], ["In", "3a", 0, 0, 0.2599], ["Ga", "3a", 0, 0, 0.3955], ["O", "3a", 0, 0, 0.0624], ["O", "3a", 0, 0, 0.1719], ["O", "3a", 0, 0, 0.3481], ["O", "3a", 0, 0, 0.4431], ["O", "3a", 0, 0, 0.5671], ["O", "3a", 0, 0, 0.9528]], "relaxed_in": "r²SCAN", "starting_structure": "a calculated one from the Materials Project"}, "ground_state": {"method": "r²SCAN", "program": "dft", "energy_above_hull_meV_per_atom": 14, "magnetic_order": "none"}, "notes_on_the_results": {"notes": ["The zone's boundary is listed only where a wave doubles the cell. The softest mode there has 48% of its kinetic energy on Zn, 25% on Ga and 19% on O, and moves the atoms mostly perpendicular to c.", "The spectrum has no gap wider than 6 cm⁻¹."]}, "run_times": {"this_property": ["r²SCAN single point, 134 runs: from 22 s (11 atoms, 512 k-points) to 18 min (44 atoms, 128 k-points) on 4 vCPUs, summing to 7.4 h.", "r²SCAN single point, 16 runs: from 13 s (11 atoms, 512 k-points) to 98 s (44 atoms, 128 k-points) on 16 vCPUs, summing to 12 min.", "r²SCAN single point, 6 runs: from 4 s (22 atoms, 256 k-points) to 5 s (44 atoms, 128 k-points) on one H100 GPU, summing to 25 s.", "r²SCAN DFPT permittivity and Born charges with their ground state (11 atoms, 128 k-points, further k-points of its own for the field's response): 85 s on 4 vCPUs (AMD EPYC 9R45).", "phonopy, phonon spectrum and thermal properties from given force constants (11 atoms): 11 s on 4 vCPUs (Intel Xeon).", "phonopy, phonon density of states from given force constants (11 atoms): 5 s on 4 vCPUs (Intel Xeon).", "phonopy, phonon dispersion from given force constants (11 atoms): 2 s on 4 vCPUs (Intel Xeon).", "Together these used 33 vCPU-hours and 25 s of an H100."]}}